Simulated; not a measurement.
{"reaction": "[Co(H₂O)₆]²⁺ + C₃H₆NO₂⁻ ⇌ [Co(C₃H₆NO₂)(H₂O)₄]⁺ + 2 H₂O", "what": "Binding of C₃H₆NO₂⁻, to give Co(II) with 1 × L-alaninate, at a net charge of +1", "ligand": {"name": "L-alaninate", "as_a_neutral_molecule": "C₃H₇NO₂", "SMILES_without_its_movable_protons,_and_with_its_donors_numbered": "[NH2:1][C@@H](C)C([O-:2])=[O:3]"}, "about": "An equilibrium in water at 25 °C and infinite dilution, of the sort that decides what wet etches, cleans and polishes dissolve and keep in solution. A complex here has one central atom, and is given in its lowest form found, with whatever number of bound waters that has. Ions and ligands are crossed to fill series, so many of these species would really precipitate, polymerise or react further, or form too slowly to be seen, and none of that is considered.", "series": ["Binding of C₃H₆NO₂⁻, to give M(II) with 1 × L-alaninate, at a net charge of +1", "Binding of L, with a charge of −1, to give Co(II) with 1 × L, at a net charge of +1", "Binding of C₃H₆NO₂⁻, to give Co(II) with n × L-alaninate, at a net charge of +2 − n"], "method": {"solvent": "There are two models of the water, both inside a continuum. The fuller one gives each solute 12 explicit outer waters, beyond any that are bound to its centre. The other has no outer waters. The continuum has no hydrogen bonds, and hydrates small or highly charged ions too weakly, so without outer waters a reaction that neutralises charge is often too favourable by many powers of ten.", "structures": "The learned potential OrbMol-v2, with a cheap continuum and corrections from DFT, searched the number of bound waters, the donors, the protons' places, the shape and the conformation. The lowest forms were then relaxed in B3LYP-D4 by PySCF, in C-PCM water with SMD's radii, with def2-SVP on H to F, def2-TZVP on heavier atoms (less the main groups' f functions), and diffuse functions on N, chalcogens and halogens. They were ranked by their free energy in ωB97M-V, the main method, less 8 kJ/mol for each bound water, which is our estimate of its gain from outer waters. The lowest was given outer waters, as were any close second and any likely form with one or two more bound waters, which may last only among outer ones. The lowest of those was then taken, by that method and the potential's vibrations, or by DFT's own where those were in doubt. It's used in every method. The model with no outer waters uses the form from which that cluster was begun, which needn't be its own lowest. Except under its clusters, a species is described below as it is with no outer waters.", "outer_waters": "The learned potential searched about 250 arrangements of the outer waters on that form, and B3LYP-D4 relaxed the whole of the likeliest cluster in which the solute keeps its protons and ligands. Its vibrations are from one-sided differences of DFT's forces, less the potential's estimate of their anharmonic error. A solute X has the chemical potential of X(H₂O)₁₂, less that of (H₂O)₁₂ at a twelfth of the liquid's concentration. One minimum so stands for the liquid's many arrangements. Bound waters may come off as it relaxes, which leaves more than 12 outer ones, and those further ones are subtracted at water's own chemical potential. The solute's conformation isn't searched again among the waters, so it may keep an inner hydrogen bond that they would really open. A free ligand, or an ion with only water's ligands, usually has the mean of two or three independent searches. Any CCSD(T) value with outer waters is ωB97M-V's, plus what CCSD(T) changes in the reaction without them, in which each proton is for this counted as H₃O⁺ less H₂O. There is none if a species has another form among the waters.", "free_energies": "All methods share the terms for nuclear motion: a rigid rotor with B3LYP-D4's unscaled harmonic vibrations, from differences of its forces, with Grimme's free-rotor entropy for modes under about 100 cm⁻¹. Small imaginary wavenumbers, which waters' nearly free turns often give, count as real. The terms include the spin's multiplicity and the symmetry number, which for a complex and its clusters is that of its donors on the nearest ideal polyhedron, halved if it's chiral and its ligand isn't. A linear complex has the whole molecule's, if that is larger. Other forms, conformers and orbital degeneracy aren't counted. Solutes are at 1 mol/L, and water is the pure liquid.", "energies": "Final energies are single points by PySCF, in the def2-TZVPD basis with density fitting, in SMD's continuum of water at 25 °C, with SMD18's radii for Br and I and at least 2 Å for each metal. Elements past Kr have def2's scalar-relativistic core potentials, and there is no other relativity, no spin–orbit coupling and no counterpoise correction. The second continuum is C-PCM, with 1.2 times the van der Waals radii (1.32 Å for H, and at least 2.4 Å for metals) and no surface tensions. The values in a vacuum are on the same structures. There most ions with two or more negative charges don't bind their last electrons, which only the basis holds in. Open shells are unrestricted. Several fillings of the centre's open shell were tried where its levels lie close.", "water": "With outer waters, a water molecule's chemical potential is the step from (H₂O)₁₂ to (H₂O)₁₃, by the means of about 16 searches of each. Without them, it's that of one molecule in the continuum, at 55.34 mol/L.", "properties": "Charges, spins and Wiberg's bond orders are of ωB97M-V's orbitals in SMD, in intrinsic atomic orbitals that are built on the free atoms' Hartree–Fock orbitals. The frontier levels are that calculation's too, where the lowest empty one is often a diffuse state, and the dipole is about the centre of mass.", "tests": "Of 464 species that were searched again with twice the starts, 13 came out over 14 kJ/mol lower with outer waters, which is 2.5 powers of ten in a constant, and 13 as much higher. The largest fall was 25 kJ/mol. Of 925 searches of outer waters on ions that had several, 1 ended over 25 kJ/mol above their middle one, or the lower of two. Such a stray is left out, but wouldn't be noticed in a complex with a ligand, which nearly always has only one. In 189 reactions with no outer waters, ωB97M-V/def2-QZVPPD was 2.9 kJ/mol from the main method on average (4.2% of their free energies' mean size). In 189 reactions with no outer waters, ωB97M-V by Psi4 was 0.9 kJ/mol from the main method on average (1.3% of their free energies' mean size).", "runs": "The runs below include those on rival forms, whose warnings needn't apply to the forms that are used."}, "results": [{"model": "with 12 outer waters", "equation": "[Co(H₂O)₆]²⁺ + C₃H₆NO₂⁻ ⇌ [Co(C₃H₆NO₂)(H₂O)₄]⁺ + 2 H₂O", "known_error": "Against 553 binding constants that were measured, or follow from measured constants, ωB97M-V's values with 12 outer waters were 2.5 powers of ten off on average (50% of their mean size), with a mean error of +1.8. The other methods' average misses were: PBE0-D3(BJ) 3.3, r²SCAN-D4 2.9, CCSD(T) 2.5 (on 131). Between like-charged cases that differ only in the ion or the ligand, the 2741 changes were off by 67% of their measured mean size, and 92% of the 1754 of a power of ten or more had the right sign. Within one oxidation state, the 2708 changes were off by 67% of their measured mean size, and 92% of the 1736 of a power of ten or more had the right sign. The check of ωB97M-V, whose marks were 2 powers of ten, 50% and 85%, was missed. For the 172 with a ligand that we class, like this one, as binding by two donors, the mean error was +2.3, with a standard deviation of 1.8. For the 137 with this case's charges, the mean error was +1.3, with a standard deviation of 2.0. For the 52 with this ion, the mean error was +2.8, with a standard deviation of 2.4. For the 2 with this ligand, the mean error was +3.1.", "scatter": "Independent searches of one solute's outer waters scatter by about 6 kJ/mol, which here is a standard deviation of about 1.3 in the value.", "log₁₀ K of binding": {"ωB97M-V": 7.9, "PBE0-D3(BJ)": 9.0, "r²SCAN-D4": 7.9}, "agreement": "The 3 methods agree in sign, and span 1.1, or 14% of ωB97M-V's value. They share the structures and the model of the water, whose errors aren't in that spread."}, {"model": "with no outer waters", "equation": "[Co(H₂O)₆]²⁺ + C₃H₆NO₂⁻ ⇌ [Co(C₃H₆NO₂)(H₂O)₄]⁺ + 2 H₂O", "known_error": "Against 553 binding constants that were measured, or follow from measured constants, ωB97M-V's values with no outer waters were 9.3 powers of ten off on average (185% of their mean size), with a mean error of +9.3. The other methods' average misses were: PBE0-D3(BJ) 10.0, r²SCAN-D4 10.1, LC-ωPBE-D3(BJ) 10.4, CCSD(T) 9.1 (on 188). Between like-charged cases that differ only in the ion or the ligand, the 2741 changes were off by 121% of their measured mean size, and 93% of the 1754 of a power of ten or more had the right sign. Within one oxidation state, the 2708 changes were off by 120% of their measured mean size, and 93% of the 1736 of a power of ten or more had the right sign. The check of ωB97M-V, whose marks were 2 powers of ten, 50% and 85%, was missed. For the 172 with a ligand that we class, like this one, as binding by two donors, the mean error was +9.8, with a standard deviation of 4.6. For the 137 with this case's charges, the mean error was +7.7, with a standard deviation of 4.2. For the 52 with this ion, the mean error was +7.8, with a standard deviation of 5.1. For the 2 with this ligand, the mean error was +9.5.", "log₁₀ K of binding": {"ωB97M-V": 13.4, "PBE0-D3(BJ)": 14.3, "r²SCAN-D4": 13.9, "LC-ωPBE-D3(BJ)": 15.2}, "agreement": "The 4 methods agree in sign, and span 1.8, or 13% of ωB97M-V's value. They share the structures and the model of the water, whose errors aren't in that spread.", "in_another_continuum": {"ωB97M-V in C-PCM": 17.4}}], "free_energy's_parts_kJ_per_mol": {"ωB97M-V energy in a vacuum": -808.2, "ωB97M-V SMD solvation": 742.7, "B3LYP-D4 nuclear motion, with spin and symmetry": -10.9, "total with no outer waters": -76.4, "ωB97M-V change to the model with outer waters": 31.1, "total with 12 outer waters": -45.3}, "species": [{"species": "[Co(H₂O)₆]²⁺", "spin": "quartet", "spins_tried": ["quartet"], "ωB97M-V_⟨S²⟩": 3.754, "coordination_number": 6, "shape": "octahedral", "bonds_to_the_centre": [{"donor": "H₂O", "B3LYP-D4_lengths_Å": [2.112, 2.113, 2.113, 2.126, 2.126, 2.126], "ωB97M-V_bond_orders": [0.16, 0.16, 0.16, 0.16, 0.16, 0.16]}], "ωB97M-V_charges_e": {"Co": 1.44, "H₂O, on average": 0.09}, "ωB97M-V_spin_on_the_centre": 2.8, "most_positive_proton": {"on": "O", "ωB97M-V_charge_e": 0.436, "B3LYP-D4_bond_length_Å": 0.971}, "ωB97M-V_levels_eV": {"highest filled": -10.672, "lowest empty": 0.311}, "ωB97M-V_dipole_D": 8.37, "ωB97M-V_SMD_solvation_energy_kJ_per_mol": -928.8, "B3LYP-D4_zero_point_energy_kJ_per_mol": 384.8, "B3LYP-D4_symmetric_stretch_of_the_bonds_to_the_centre_cm⁻¹": 346, "symmetry_number": 24, "searched": {"relaxations by the learned potential": 396, "constitutions ranked by DFT": 13, "forms that DFT began to relax": 12}, "other_forms": [{"form": "[Co(H₂O)₅]²⁺", "spin": "quartet", "shape": "trigonal bipyramidal", "donors": {"H₂O": 5}, "free_energy_above_it_with_no_outer_waters_kJ_per_mol": {"ωB97M-V": 27.5, "PBE0-D3(BJ)": 23.6, "r²SCAN-D4": 29.8, "LC-ωPBE-D3(BJ)": 21.7}}], "its_clusters_with_outer_waters": [{"hydrogen_bonds_given_to_the_outer_waters": 12, "hydrogen_bonds_taken_from_them": 6, "ωB97M-V_charge_on_them_e": 0.52, "B3LYP-D4_bonds_to_the_centre_Å": {"H₂O": [2.138, 2.142, 2.143, 2.153, 2.156, 2.156]}, "ωB97M-V_chemical_potential_less_that_with_no_outer_waters_kJ_per_mol": -12.3}, {"hydrogen_bonds_given_to_the_outer_waters": 12, "hydrogen_bonds_taken_from_them": 3, "ωB97M-V_charge_on_them_e": 0.63, "B3LYP-D4_bonds_to_the_centre_Å": {"H₂O": [2.072, 2.134, 2.137, 2.148, 2.15, 2.172]}, "ωB97M-V_chemical_potential_less_that_with_no_outer_waters_kJ_per_mol": -23.4}, {"hydrogen_bonds_given_to_the_outer_waters": 12, "hydrogen_bonds_taken_from_them": 4, "ωB97M-V_charge_on_them_e": 0.59, "B3LYP-D4_bonds_to_the_centre_Å": {"H₂O": [2.073, 2.13, 2.151, 2.156, 2.162, 2.167]}, "ωB97M-V_chemical_potential_less_that_with_no_outer_waters_kJ_per_mol": -14.9}]}, {"species": "C₃H₆NO₂⁻", "spin": "singlet", "most_positive_proton": {"on": "N", "ωB97M-V_charge_e": 0.291, "B3LYP-D4_bond_length_Å": 1.022}, "ωB97M-V_most_negative_donor's_charge_e": -0.79, "ωB97M-V_levels_eV": {"highest filled": -9.095, "lowest empty": 1.22}, "ωB97M-V_dipole_D": 9.44, "ωB97M-V_SMD_solvation_energy_kJ_per_mol": -305.9, "B3LYP-D4_zero_point_energy_kJ_per_mol": 247.6, "symmetry_number": 1, "searched": {"relaxations by the learned potential": 176, "constitutions ranked by DFT": 1, "forms that DFT began to relax": 3}, "its_clusters_with_outer_waters": [{"hydrogen_bonds_given_to_the_outer_waters": 0, "hydrogen_bonds_taken_from_them": 6, "ωB97M-V_charge_on_them_e": -0.46, "ωB97M-V_chemical_potential_less_that_with_no_outer_waters_kJ_per_mol": -16.1}, {"hydrogen_bonds_given_to_the_outer_waters": 0, "hydrogen_bonds_taken_from_them": 7, "ωB97M-V_charge_on_them_e": -0.47, "ωB97M-V_chemical_potential_less_that_with_no_outer_waters_kJ_per_mol": -20.1}, {"hydrogen_bonds_given_to_the_outer_waters": 0, "hydrogen_bonds_taken_from_them": 5, "ωB97M-V_charge_on_them_e": -0.43, "ωB97M-V_chemical_potential_less_that_with_no_outer_waters_kJ_per_mol": -13.7}]}, {"species": "[Co(C₃H₆NO₂)(H₂O)₄]⁺", "spin": "quartet", "spins_tried": ["quartet"], "ωB97M-V_⟨S²⟩": 3.755, "coordination_number": 6, "shape": "octahedral", "opposite_each_other": ["H₂O and H₂O", "H₂O and amine N of C₃H₆NO₂", "H₂O and carboxyl O of C₃H₆NO₂"], "bonds_to_the_centre": [{"donor": "carboxyl O of C₃H₆NO₂", "B3LYP-D4_lengths_Å": [2.059], "ωB97M-V_bond_orders": [0.2]}, {"donor": "amine N of C₃H₆NO₂", "B3LYP-D4_lengths_Å": [2.119], "ωB97M-V_bond_orders": [0.22]}, {"donor": "H₂O", "B3LYP-D4_lengths_Å": [2.145, 2.145, 2.16, 2.161], "ωB97M-V_bond_orders": [0.15, 0.15, 0.14, 0.14]}], "ωB97M-V_charges_e": {"Co": 1.41, "C₃H₆NO₂": -0.74, "H₂O, on average": 0.08}, "ωB97M-V_spin_on_the_centre": 2.78, "most_positive_proton": {"on": "O", "ωB97M-V_charge_e": 0.434, "B3LYP-D4_bond_length_Å": 0.971}, "ωB97M-V_levels_eV": {"highest filled": -9.461, "lowest empty": 0.491}, "ωB97M-V_dipole_D": 20.27, "ωB97M-V_SMD_solvation_energy_kJ_per_mol": -430.4, "B3LYP-D4_zero_point_energy_kJ_per_mol": 512.4, "symmetry_number": 1, "searched": {"relaxations by the learned potential": 220, "constitutions ranked by DFT": 32, "forms that DFT began to relax": 9}, "other_forms": [{"form": "[Co(C₃H₆NO₂)(H₂O)₃]⁺", "spin": "quartet", "shape": "trigonal bipyramidal", "donors": {"amine N of C₃H₆NO₂": 1, "carboxyl O of C₃H₆NO₂": 1, "H₂O": 3}, "free_energy_above_it_with_no_outer_waters_kJ_per_mol": {"ωB97M-V": 18.2, "PBE0-D3(BJ)": 13.4, "r²SCAN-D4": 18.6, "LC-ωPBE-D3(BJ)": 12.0}}, {"form": "[Co(C₃H₆NO₂)(H₂O)₅]⁺", "spin": "quartet", "shape": "octahedral", "donors": {"amine N of C₃H₆NO₂": 1, "H₂O": 5}, "free_energy_above_it_with_no_outer_waters_kJ_per_mol": {"ωB97M-V": 37.9, "PBE0-D3(BJ)": 36.9, "r²SCAN-D4": 35.4, "LC-ωPBE-D3(BJ)": 42.7}}], "B3LYP-D4_harmonic_wavenumbers_cm⁻¹": "15 44 58 68 88 92 108 120 126 134 135 141 157 172 217 228 235 261 286 293 311 325 370 373 384 395 399 492 524 530 540 556 578 598 612 780 856 936 1017 1029 1130 1148 1218 1308 1374 1378 1411 1442 1451 1579 1580 1584 1586 1591 1619 3034 3051 3117 3140 3469 3544 3751 3752 3754 3756 3828 3829 3829 3833", "B3LYP-D4_atoms_Å": "Co 0.000 0.000 0.000; N -1.541 0.373 1.406; C -0.949 0.931 2.642; C -1.822 0.704 3.873; C 0.499 0.421 2.808; O 1.082 -0.011 1.752; O 1.046 0.491 3.923; H -2.286 0.988 1.070; H -1.990 -0.524 1.612; H -0.838 2.017 2.475; H -1.929 -0.373 4.079; H -1.385 1.186 4.759; H -2.823 1.130 3.708; O -0.254 -2.140 0.159; O 1.735 -0.307 -1.223; O 0.264 2.117 -0.342; O -1.155 -0.045 -1.806; H 0.113 -2.510 0.978; H 0.130 -2.670 -0.558; H 1.604 -0.183 -2.177; H 2.156 -1.177 -1.132; H -0.045 2.440 -1.203; H -0.113 2.724 0.314; H -1.247 -0.913 -2.232; H -2.059 0.303 -1.735", "its_clusters_with_outer_waters": [{"hydrogen_bonds_given_to_the_outer_waters": 9, "hydrogen_bonds_taken_from_them": 5, "ωB97M-V_charge_on_them_e": 0.25, "B3LYP-D4_bonds_to_the_centre_Å": {"carboxyl O of C₃H₆NO₂": [2.087], "amine N of C₃H₆NO₂": [2.122], "H₂O": [2.136, 2.164, 2.167, 2.194]}, "ωB97M-V_chemical_potential_less_that_with_no_outer_waters_kJ_per_mol": -20.5}], "the_first_cluster's_B3LYP-D4_atoms_Å": "Co 0.000 0.000 0.000; N -1.325 0.366 1.616; C -0.632 1.109 2.686; C -1.269 0.912 4.058; C 0.873 0.788 2.654; O 1.355 0.397 1.537; O 1.567 0.955 3.679; H -2.172 0.865 1.327; H -1.645 -0.536 1.978; H -0.681 2.178 2.417; H -1.206 -0.144 4.368; H -0.771 1.528 4.819; H -2.331 1.201 4.021; O 0.262 -2.098 0.478; O 1.504 -0.199 -1.544; O -0.076 2.145 -0.457; O -1.489 -0.475 -1.456; H 1.054 -2.216 1.058; H 0.434 -2.689 -0.294; H 1.949 0.669 -1.683; H 2.215 -0.842 -1.301; H -0.825 2.328 -1.073; H 0.750 2.415 -0.911; H -1.122 -1.048 -2.175; H -2.286 -0.926 -1.073; O 3.264 -2.162 -0.840; H 3.192 -2.287 0.140; H 4.209 -2.168 -1.052; O 2.532 2.329 -1.433; H 3.119 2.062 -0.679; H 3.085 2.817 -2.062; O -2.379 2.089 -1.888; H -2.628 2.420 -2.782; H -2.137 1.142 -1.989; O 3.804 1.250 0.722; H 4.292 0.478 0.397; H 2.963 0.878 1.088; O -3.095 3.131 -4.353; H -2.415 2.996 -5.032; H -3.891 2.719 -4.724; O -2.107 -2.798 1.683; H -1.216 -2.669 1.276; H -2.214 -3.755 1.785; O 1.093 -3.643 -1.641; H 1.152 -4.607 -1.568; H 2.002 -3.296 -1.483; O -3.619 -1.487 -0.149; H -4.259 -2.067 -0.587; H -3.168 -2.040 0.541; O 2.649 -2.504 1.791; H 3.044 -1.860 2.440; H 2.815 -3.386 2.156; O 3.713 -0.707 3.525; H 4.432 -0.250 3.064; H 2.989 -0.031 3.594; O 0.008 -1.730 -3.352; H 0.641 -1.083 -2.974; H 0.289 -2.563 -2.915; O -4.031 1.303 0.282; H -3.985 0.334 0.148; H -3.548 1.672 -0.488"}], "run_times": ["a search by a learned potential (OrbMol-v2, with a cheap continuum), with single points by B3LYP-D4 in C-PCM water in PySCF, 4 runs (3 to 22 atoms): 18 to 286 s each on 8 vCPUs (AMD EPYC).", "relaxation of the likeliest forms by B3LYP-D4 in C-PCM water, in PySCF, 2 runs (22 atoms): 819 to 1,046 s each on 8 vCPUs (AMD EPYC, Intel Xeon).", "a search by a learned potential (OrbMol-v2, with a cheap continuum), with single points and forces by B3LYP-D4 in C-PCM water in PySCF (22 atoms): 264 s on 8 vCPUs (AMD EPYC).", "relaxation of the likeliest forms by B3LYP-D4 in C-PCM water, in PySCF, 2 runs (3 to 12 atoms): 17 to 123 s each on 4 vCPUs (AMD EPYC).", "vibrations by B3LYP-D4 in C-PCM water, in PySCF, 2 runs (3 to 12 atoms): 5 to 163 s each on 4 vCPUs (AMD EPYC, Intel Xeon).", "def2-TZVPD single points in PySCF, in four functionals in SMD water, and in ωB97M-V also in C-PCM and a vacuum, 12 runs (3 to 28 atoms): 11 to 2,037 s each on 4 vCPUs (AMD EPYC, Intel Xeon).", "vibrations by B3LYP-D4 in C-PCM water, in PySCF, 5 runs (16 to 28 atoms): 251 to 1,853 s each on 16 vCPUs (AMD EPYC, Intel Xeon).", "a search of outer waters by a learned potential (OrbMol-v2, with a cheap continuum), 7 runs (48 to 61 atoms): 811 to 1,768 s each on 32 vCPUs (AMD EPYC).", "relaxation with outer waters by B3LYP-D4 in C-PCM water, in PySCF, 6 runs (48 to 55 atoms): 625 to 1,806 s each on 16 vCPUs (AMD EPYC, Intel Xeon).", "vibrations with outer waters by B3LYP-D4 in C-PCM water, in PySCF, 17 runs (48 to 61 atoms): 1,474 to 2,968 s each on 32 vCPUs (AMD EPYC, Intel Xeon).", "def2-TZVPD single points in PySCF, in three functionals in SMD water, 6 runs (48 to 55 atoms): 657 to 1,709 s each on 16 vCPUs (AMD EPYC, Intel Xeon).", "a search by a learned potential (OrbMol-v2, with a cheap continuum), with single points and forces by B3LYP-D4 in C-PCM water in PySCF (28 atoms): 1,453 s on 16 vCPUs (AMD EPYC).", "relaxation of the likeliest forms by B3LYP-D4 in C-PCM water, in PySCF, 2 runs (28 atoms): 522 to 1,953 s each on 16 vCPUs (AMD EPYC).", "relaxation with outer waters by B3LYP-D4 in C-PCM water, in PySCF (61 atoms): 1,337 s on 32 vCPUs (AMD EPYC).", "def2-TZVPD single points in PySCF, in three functionals in SMD water (61 atoms): 1,324 s on 32 vCPUs (Intel Xeon)."]}